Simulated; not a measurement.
{"formula": "TlLuP2S6", "space_group": "P2_1", "property": "refractive index and optical absorption", "method": {"name": "r²SCAN by independent particles, moved to HSE06's gap, without excitons, local fields, phonons or spin–orbit coupling", "program": "dft", "known_error": "In our tests on 54 crystals with direct gaps over 1.2 eV, it missed the refractive index measured below the gap by 3% on average, while Abbe numbers were about a quarter too high, and absorption near the edge was often only half the measured."}, "notes": ["If p, d or f levels of Tl form a band edge, spin–orbit coupling mixes them, which can brighten a weak or forbidden transition, though not one that parity forbids.", "The onsets share the error of HSE06's gap. In our tests on 150 semiconductors to which it gave 1 to 4 eV, HSE06 missed the measured gap by 0.3 eV on average, and was up to about 1 eV too narrow in ionic ones.", "Coordinates of k are in the reciprocal axes of the conventional cell.", "The remaining notes are on the crystal's structure and ground state.", "The gap in r²SCAN is typically 20 to 30% too narrow, by our tests."], "caution": "Some of these results are doubtful; see the notes after them.", "structure": {"cell": {"a": 6.433, "b": 7.2, "c": 10.248, "beta": 93.81}, "sites": [["Tl", "2a", 0.1865, 0, 0.5009], ["Lu", "2a", 0.2839, 0.7759, 0.9989], ["P", "2a", 0.1665, 0.289, 0.8333], ["P", "2a", 0.2994, 0.518, 0.7188], ["S", "2a", 0.0937, 0.7235, 0.7404], ["S", "2a", 0.1086, 0.7012, 0.2458], ["S", "2a", 0.1203, 0.4137, 0.0096], ["S", "2a", 0.3357, 0.4317, 0.5385], ["S", "2a", 0.3998, 0.0936, 0.8442], ["S", "2a", 0.4452, 0.0851, 0.1584]], "relaxed_in": "r²SCAN", "starting_structure": "a guess, made by putting other elements into another crystal's structure, and relaxing or resizing it with learned potentials"}, "values": {"refractive_index_at_long_wavelengths": 2.45, "electronic_permittivity": 5.98, "refractive_index_at_589_nm": 2.58, "refractive_index_at_589_nm_by_polarisation": {"along b": 2.54, "at 37° from a": 2.58, "at 41° from c": 2.62}, "birefringence_at_long_wavelengths": 0.077, "birefringence_at_589_nm": 0.082, "abbe_number": 14, "onset_of_direct_absorption_at_1_per_μm_eV": 3.38, "onset_above_band_gap_eV": 0.29, "onset_of_direct_absorption_at_10_per_μm_eV": 3.89, "direct_absorption_at_589_nm_per_μm": 0, "efficiency_of_an_ideal_solar_cell_0.5_μm_thick_by_direct_absorption_percent": 1.7}, "ground_state": {"method": "r²SCAN", "program": "dft", "energy_above_hull_meV_per_atom": 0, "magnetic_order": "none"}, "notes_on_the_results": {"notes": ["Every transition is moved up by 0.52 eV, which makes the least direct gap 3.33 eV, as in HSE06. The band gap in HSE06 is 3.09 eV, and without phonons nothing is absorbed between the two.", "The transition across r²SCAN's least direct gap, at a point near k = (0.43, 0.03, 0.21), is weak: its Kane energy 2|p|²/m is 0.10 eV, as a mean over polarisations. The first transition at that point whose mean Kane energy is 1 eV or more lies 1.40 eV higher.", "The polarisations' onsets lie close together: their spread, from where one reaches 1 per μm to where all do, is 0.05 eV.", "Up to 10 eV, the mean ε₂, smoothed by 0.1 eV, has a peak of 10 at 5.4 eV.", "Sunlight (AM1.5G) offers 1.4 mA/cm² above the band gap of 3.09 eV, of which a film 500 nm thick on a mirror, with no reflection at its front, absorbs 0.7 by direct transitions. With only the radiative loss of a perfect absorber with that gap, a film's efficiency would be 1.7%.", "Spin–orbit coupling, which is left out, narrows the least direct gap by 0.18 eV, and may move the onsets by as much."]}, "run_times": {"this_property": ["HSE06 single point with band energies (20 atoms, 24 k-points, bands at 6 k-points): 79 s on 16 vCPUs (Intel Xeon).", "r²SCAN single point with independent-particle optics (20 atoms, 36 k-points, 18-point k-mesh for the optics, 182 bands, k·p interpolation between the k-points): 2.7 min on 4 vCPUs (Intel Xeon).", "r²SCAN single point with independent-particle optics (20 atoms, 36 k-points, 1 k-point for the optics, 50 empty bands): 94 s on 4 vCPUs (Intel Xeon).", "Together these used 38 vCPU-minutes."]}}